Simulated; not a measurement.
{"formula": "Mn2(HPO3)F2", "space_group": "Pnma", "property": "electronic permittivity and Born charges", "method": {"name": "HSE06 perturbation theory, with the ions held, on the structure from r²SCAN+U (U = 1.7 eV on Mn), in its magnetic order", "program": "dft", "known_error": "In our tests of HSE06 on 15 magnetic insulators, beside four in which it gave no value or didn't finish, the electronic permittivity was typically 6% from the measured one, and no crystal's mean error was much over 10%, except in two compounds of Eu, whose values were 20 and 51% too high, but no tested crystal was molecular or hydrogen-bonded."}, "notes": ["The indices and the reflectance, at normal incidence, hold well below the gap and above the vibrations, and the polarisability is by Clausius and Mossotti's relation. A single permittivity is a mean over directions, and the single index and the reflectance follow from the mean electronic permittivity. The principal indices are listed lowest first, and the birefringence is their spread.", "Tensors have x along a and y in the plane of a and b, and a Born tensor is that of the atom at its site's listed position, with a row for each direction of the field. An element's sites are numbered in the structure's order.", "The structure's stability wasn't tested in HSE06.", "The remaining notes are on the crystal's structure and ground state.", "In our tests on oxides of divalent Mn or Ni, the gap in r²SCAN with a U was mostly too narrow, by up to 1.8 eV.", "r²SCAN+U can choose the wrong magnetic order, or give one to a crystal that really has none."], "values": {"electronic_permittivity": 2.63, "refractive_index": 1.62, "principal_refractive_indices": [1.603, 1.617, 1.642], "birefringence": 0.039, "reflectance_below_the_gap": 0.056, "electronic_polarisability_Å3_per_formula_unit": 9.01, "electronic_permittivity_tensor": [[2.62, 0, 0], [0, 2.7, 0], [0, 0, 2.57]], "born_charges_e": [{"site": "Mn", "mean": 2.41, "tensor": [[2.42, 0.14, -0.09], [0.04, 2.4, -0.05], [0.03, -0.12, 2.42]]}, {"site": "H", "mean": -0.17, "tensor": [[-0.16, 0, 0.01], [0, -0.19, 0], [0.01, 0, -0.17]]}, {"site": "P", "mean": 2.9, "tensor": [[3.08, 0, -0.54], [0, 3.49, 0], [-0.58, 0, 2.12]]}, {"site": "O1", "mean": -1.66, "tensor": [[-1.74, 0, 0.79], [0, -1.68, 0], [0.67, 0, -1.57]]}, {"site": "O2", "mean": -1.7, "tensor": [[-1.54, -0.51, 0.26], [-0.64, -2.28, 0.11], [0.12, -0.01, -1.28]]}, {"site": "F", "mean": -1.24, "tensor": [[-1.47, 0.02, 0.08], [-0.01, -0.92, 0.23], [0.05, 0.22, -1.32]]}]}, "structure": {"cell": {"a": 7.586, "b": 10.234, "c": 5.53}, "sites": [["Mn", "8d", 0.0978, 0.0616, 0.2508], ["H", "4c", 0.2632, 0.25, 0.6865], ["P", "4c", 0.3356, 0.25, 0.9179], ["O", "4c", 0.1819, 0.25, 0.1012], ["O", "8d", 0.0518, 0.6265, 0.4419], ["F", "8d", 0.1547, 0.5453, 0.9277]], "relaxed_in": "r²SCAN+U (U = 1.7 eV on Mn)", "starting_structure": "a measured one from the Crystallography Open Database"}, "ground_state": {"method": "r²SCAN+U", "program": "dft", "energy_above_hull_meV_per_atom": 0, "magnetic_order": "antiferromagnetic"}, "run_times": {"this_property": ["HSE06 single point (36 atoms, 8 k-points, spin-polarised): 50 s on 16 vCPUs (Intel Xeon).", "HSE06 DFPT permittivity and Born charges with their ground state (36 atoms, 8 k-points, further k-points of its own for the field's response, spin-polarised): 14 min on 32 vCPUs (Intel Xeon).", "Together these used 7.6 vCPU-hours."]}}